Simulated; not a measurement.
{"fragment": "Al(Me-amd)", "formula": "AlC4H9N2", "abbreviations": {"Me-amd": "N,N'-dimethylacetamidinate, C4H9N2"}, "face": "η₂-CuAl(001)", "about": "Part of a network of reactions for the thermal atomic layer deposition of CuAl on itself. The slab was cut from the crystal at rev-vdW-DF2's lattice (a = 12.064, b = 4.085, c = 6.914 Å), and is 11.3 Å thick, with its lowest 70% of atoms held and Al and Cu outermost. That cell is monoclinic, with β = 124.9°. In rev-vdW-DF2 it had the lowest surface energy of 43 endings of 6 low-index faces that aren't polar, each in its smallest cell, at chemical potentials midway between those of the film's equilibria with its two neighbouring solids. In rev-vdW-DF2's tests of this slab with Cl, CO and an adatom, a finer k-mesh than the energies' moved an energy of adsorption by up to 0.02 eV (1.6%), a wider cell (where the site was the same) by 0.01 eV (1.1%), and more held layers by 0.05 eV (3.6%), where the percentages are of those energies' mean size. The film is taken to be this form of the crystal, though it may grow in another, or be amorphous.", "method": "Plane-wave PAW DFT. rev-vdW-DF2 made the structures and vibrations, from starts that learned potentials proposed, and r²SCAN+rVV10, optB88-vdW and RPBE are single points on those structures. optB88-vdW is close kin to rev-vdW-DF2, so their agreement shows little, and RPBE has no dispersion, so it binds large fragments too weakly. A star marks what is adsorbed. Each fragment is alone in its cell on a clean face, where a film that grows is crowded and rough. Energies are electronic, with no zero-point energy unless they say so. The slab is Al60Cu55, with its lowest 80 atoms held, in a cell of 1.23 nm² by 30 Å, with a dipole correction. Its k-mesh is 2×2 shifted for structures and 3×3 shifted for energies, which are extrapolated from a Gaussian smearing of 0.2 eV. Each energy had a search for lower electronic states. rev-vdW-DF2's also tested for a magnet, and the other methods have spin only where it found one. Free molecules and solids were relaxed in rev-vdW-DF2 too, in cells and meshes of their own, and each method has one cutoff for them and the slab. Atoms count as bonded within 1.22 times the sum of their covalent radii plus 0.1 Å, and hollows of different stacking aren't told apart. Wavenumbers are with the slab held still, so by the reduced mass the stretch of a bond to one of its atoms is too low, by up to about half where that atom is much the lighter.", "search": "The learned potential PET-MAD relaxed 112 starts, which were made by docking it at random sites. It then tried 96 changes to the lowest. Another learned potential relaxed 144 more starts. DFT relaxed 5 of the proposed structures.", "known_errors": ["Against 9 binding energies of H, O and small molecules on Ru, Rh and Ir, derived from measurements, the mean absolute error was 0.33 eV (29% of the mean size) in rev-vdW-DF2, 0.49 (43%) in r²SCAN+rVV10, 0.33 (29%) in optB88-vdW and 0.29 (25%) in RPBE. In rev-vdW-DF2, all of them were too strong. RPBE's error is mostly that of NH₃ and two alkanes, which it binds too weakly or not at all. In rev-vdW-DF2, 7 differences between them of over 0.2 eV (0.61 on average) were 25% off, and 100% had the right sign. So rev-vdW-DF2 missed our pass mark (0.2 eV and 25%, with differences under 50% off and 85% right in sign). Trends between faces are barely tested. No measured case had a halogen, a precursor or a large ligand, or was on Mo or a compound.", "In all 26 whole reactions that were checked against tabulated enthalpies (of metal halides, carbonyls and RuO₄), all four methods put the way from the gaseous precursor to the film too far uphill, by a mean 1.6 to 1.9 eV a molecule (47% to 57% of the mean size). Their spread doesn't show this error, and how it's shared among the steps is unknown.", "A random 75 early fragments were searched again, about three times as hard and from another seed. In rev-vdW-DF2 that found a state over 0.1 eV lower (3% of a mean formation energy) in 6 of them, by at most 0.8 eV. The larger ones among them had had about 50 to 65 starts on PET-MAD, where later ones have 112."], "first_starts_that_became_something_else_on_PET-MAD": {"Al* + Me-amd*": 1}, "formation_energy_eV": {"reaction": "Al(solid) + 4 CH4(g) + 2 NH3(g) → Al(Me-amd)* + 6.5 H2(g)", "rev-vdW-DF2": 2.65, "r²SCAN+rVV10": 3.36, "optB88-vdW": 2.3, "RPBE": 4.97, "range": "2.67 eV, 80% of their mean size (1.06 eV without RPBE)", "signs": "agree"}, "in_rev-vdW-DF2": {"bonded": "Al to 2 Al and 1 Cu; N to 1 Al (×2); C to 1 Al", "bonds_to_the_slab_Å": {"Al1–Cu(s)": [2.38], "Al1–Al(s)": [2.88, 2.89], "N6–Al(s)": [2.03], "C7–Al(s)": [2.09], "N12–Al(s)": [2.03]}, "own_bonds_Å": {"Al1–N6": 1.98, "C2–N6": 1.48, "Al1–C7": 2.54, "N6–C7": 1.53, "C7–C8": 1.52, "Al1–N12": 1.98, "C7–N12": 1.53, "N12–C13": 1.48}, "bader_charge_e": -1.05, "bader_charges_e": {"Al1": 1.31, "C2": 0.31, "N6": -1.48, "C7": -0.04, "C8": 0.02, "N12": -1.48, "C13": 0.31}, "work_function_eV": {"clean": 4.09, "with_it": 3.57}, "d_band_centre_of_the_bonded_atoms_when_clean_eV": -3.45, "largest_move_of_a_slab_atom_Å": 0.44, "poses_and_their_eV_above_it_on_the_structures_mesh": [["Al to 2 Al and 1 Cu; N to 1 Al (×2); C to 1 Al", 0.0], ["Al to 3 Al and 2 Cu; N to 1 Al", 0.26], ["Al to 3 Al and 2 Cu; N to 1 Al", 0.31], ["Al to 3 Al and 2 Cu; N to 1 Al", 0.34], ["Al to 3 Al; N to 1 Al (×2); C to 1 Cu", 0.35]], "structure_Å": "Al1 0.00 0.00 2.14; C2 -1.01 2.85 2.83; H3 -2.07 2.55 2.77; H4 -0.70 2.79 3.88; H5 -0.95 3.90 2.50; N6 -0.23 1.96 1.95; C7 1.29 2.18 1.90; C8 1.77 3.00 3.09; H9 2.86 3.11 3.05; H10 1.51 2.55 4.07; H11 1.35 4.01 3.05; N12 1.82 0.74 1.95; C13 2.98 0.48 2.83; H14 3.87 1.05 2.50; H15 2.78 0.73 3.88; H16 3.22 -0.59 2.78; Cu(s) -0.39 -0.66 -0.12; Al(s) 2.11 -0.20 0.18; Al(s) -1.19 1.75 0.18; Al(s) 1.86 3.15 0.14"}, "run_times": ["a search for a fragment's poses with the learned potential PET-MAD (131 atoms): 1,887 s on 16 vCPUs (Intel Xeon).", "relaxations with a learned potential, and not DFT (131 atoms): 34 s on one shared H100.", "rev-vdW-DF2 relaxation of a slab, 6 runs (115 to 131 atoms): 90 to 573 s each on 16 vCPUs (AMD EPYC, Intel Xeon).", "rev-vdW-DF2 single point on a slab, with a search for lower electronic states, 3 runs (115 to 131 atoms): 36 to 942 s each on 16 vCPUs (AMD EPYC, Intel Xeon).", "r²SCAN+rVV10 single point on a slab, with a search for lower electronic states, 2 runs (115 to 131 atoms): 228 to 257 s each on 16 vCPUs (AMD EPYC).", "optB88-vdW single point on a slab, with a search for lower electronic states, 2 runs (115 to 131 atoms): 72 to 135 s each on 16 vCPUs (AMD EPYC, Intel Xeon).", "RPBE single point on a slab, with a search for lower electronic states, 2 runs (115 to 131 atoms): 85 to 228 s each on 16 vCPUs (AMD EPYC, Intel Xeon).", "rev-vdW-DF2 force constants of an adsorbate by finite differences in the DFT code, 3 runs (131 atoms): 644 to 950 s each on 16 vCPUs (AMD EPYC, Intel Xeon)."]}